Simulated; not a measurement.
{"formula": "Y2Co2Cu", "space_group": "C2/c", "property": "relaxed structure and formation energy", "method": {"name": "r²SCAN", "program": "dft", "known_error": "On magnetic metals in our tests, it missed measured formation enthalpies by 0.08 eV per atom and volumes by 2% on average. Its competing phases and elements may have used any of our builds. Put on one zero, their energies agreed within 0.13 meV per atom in nine of ten, but about one magnetic run in fifty ended in another state."}, "notes": ["A learned potential took the relaxation's first steps, and DFT finished it. No distortion of lower symmetry was looked for, except any that an order of spins or orbitals brings, so the crystal may be unstable against one.", "The hull is built from a list of measured and predicted phases of these elements, in the same method. Most of those were relaxed by a learned potential and then loosely by DFT, which in a few left the potential's cell as it was.", "In our tests the cohesive energies of 22 transition metals missed by 0.4 eV per atom on average, and a compound carries its elements' errors in proportion.", "The states at the Fermi level are averaged over about 0.1 eV.", "The formation energy is relative to hcp Y (ferromagnetic in r²SCAN, unlike the real metal; the moments lower that metal by about 40 meV per Y atom), ferromagnetic fcc Co (lower in r²SCAN than its usual form) and fcc Cu.", "r²SCAN puts the magnetic metals Cr, Fe and Co too low in energy beside many of their compounds, so one that has been made can seem unstable, most of all where that element is among its competing phases. In our tests, the formation energies of CoSb, Co₂P, Zr₂Co, HfCo₂, FeGe, FeSi and Cr₃Si lay about 0.1 to 0.2 eV per atom above measured ones, but those of Pt's alloys with Cr or Fe (CrPt₃, FePt, FePt₃ and Fe₃Pt) lay about as far below.", "r²SCAN can give a metal moments that are too large, or that the real one lacks, and can choose the wrong order."], "structure": {"cell": {"a": 8.512, "b": 5.419, "c": 8.036, "beta": 103.66}, "sites": [["Y", "8f", 0.1528, 0.1253, 0.1531], ["Co", "8f", 0.1316, 0.37, 0.503], ["Cu", "4e", 0, 0.6303, 0.25]], "relaxed_in": "r²SCAN", "before_relaxation": {"source": "a calculated one from the Alexandria database", "space_group": "C2/c", "cell": {"a": 9.267, "b": 5.27, "c": 7.601, "beta": 104.87}, "sites": [["Y", "8f", 0.1462, 0.1499, 0.1469], ["Co", "8f", 0.1417, 0.3543, 0.5039], ["Cu", "4e", 0, 0.6429, 0.25]]}}, "values": {"formation_energy_eV_per_atom": -0.064, "energy_above_hull_meV_per_atom": 113, "cohesive_energy_eV_per_atom": 4.38, "band_gap_eV": 0.0, "states_at_fermi_level_per_eV_per_atom": 0.52, "unenhanced_sommerfeld_coefficient_mJ_per_K2_per_mol_of_atoms": 1.22, "density_g_per_cm3": 6.62, "volume_Å3_per_atom": 18.01, "magnetic_order": "antiferromagnetic", "kind_of_order_is_decided_in_this_method": true, "net_moment_μB_per_formula_unit": 0.0, "dimensions_of_bonding": 3, "is_polar": false, "nearest_neighbours_Å": {"Co–Co": 2.41, "Co–Cu": 2.5, "Y–Co": 2.79}, "neighbours": {"Y": "6 Co at 2.79 to 3.15 Å, 4 Cu at 2.87 to 3.46 Å and 5 Y at 3.33 to 3.54 Å", "Co": "2 Co at 2.41 and 2.64 Å, 2 Cu at 2.50 and 2.51 Å and 6 Y at 2.79 to 3.15 Å", "Cu": "4 Co (2 at 2.50 and 2 at 2.51 Å) and 8 Y at 2.87 to 3.46 Å [distorted icosahedron]"}, "lowest_mixture_of_other_formulas": [{"formula": "Y3Co8", "space_group": "Im-3m", "share_of_atoms": 0.44, "formation_energy_eV_per_atom": -0.14, "structure_is_by_analogy": true}, {"formula": "YCu", "space_group": "Pnma", "share_of_atoms": 0.4, "formation_energy_eV_per_atom": -0.242, "structure_is_from": "the Materials Project"}, {"formula": "YCo", "space_group": "R-3m", "share_of_atoms": 0.16, "formation_energy_eV_per_atom": -0.116, "structure_is_from": "the Materials Project"}], "energy_above_that_mixture_meV_per_atom": 113}, "notes_on_the_results": {"notes": ["Another structure of this formula, one from Alexandria in space group Immm, lies 49 meV per atom below the crystal. That structure has a formation energy of −0.113 eV per atom and 18.0 Å³ per atom, and is listed with 5 atoms in its primitive cell. On its own mesh of k-points, that structure's gap is zero in r²SCAN."]}, "run_times": {"relaxation_and_ground_state": ["The learned potential PET-OMat, first guess at the structure, which DFT may not use (10 atoms): 11 s on 4 vCPUs (Intel Xeon).", "r²SCAN single point, 2 runs (10 atoms): 18 s (64 k-points, spin-polarised) and 24 s (256 k-points, light settings) on 4 vCPUs (Intel Xeon).", "r²SCAN single point, 16 runs (spin-polarised): from 13 s to 72 s (both of those: 10 atoms, 256 k-points, light settings) on 16 vCPUs, summing to 9.7 min.", "r²SCAN relaxation, 3 runs (10 atoms, 240 k-points, spin-polarised): from 22 s (4 steps) to 55 s (5 steps) on 16 vCPUs (Intel Xeon), summing to 2.0 min.", "r²SCAN single point, 3 runs (spin-polarised, light settings): from 61 s (20 atoms, 128 k-points) to 2.1 min (10 atoms, 256 k-points) on 16 vCPUs (Intel Xeon), summing to 4.4 min.", "r²SCAN relaxation, with its SCF unconverged (10 atoms, 240 k-points, spin-polarised): 3.2 min on 16 vCPUs (Intel Xeon).", "r²SCAN relaxation (10 atoms, 240 k-points, spin-polarised, 2 steps): 8.3 min on 16 vCPUs (Intel Xeon).", "r²SCAN single point with band energies, 2 runs (10 atoms, 500 k-points, bands at 324 k-points, spin-polarised): 73 to 88 s each on 16 vCPUs (Intel Xeon).", "Together these used 8.1 vCPU-hours."]}}